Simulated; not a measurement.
{"formula": "PtSn2Bi2Se2", "space_group": "C2/m", "property": "Mössbauer parameters", "of": {"nucleus": "119Sn"}, "method": {"name": "r²SCAN+rVV10", "program": "dft", "known_error": "In our tests its isomer shifts missed 27 measured ones by 0.12 mm/s on average, and its splittings were typically a quarter off, and too large for tin(II)."}, "notes": ["The parameters are for atoms at rest. Velocities are for the γ ray of 23.87 keV. The splitting has the sign of eQVzz, for the excited level's tabulated quadrupole moment Q of −132 mb (Stone, IAEA, INDC(NDS)-0833, 2021).", "The isomer shift is against CaSnO₃ or SnO₂, from the density at the nucleus by a straight line that is fitted to the measured shifts of 27 sites. How well it ranks similar crystals hasn't been tested.", "Spin–orbit coupling is left out, which can move the gradients at and beside Pt, Sn and Bi. In our tests it moved some heavy elements' by next to nothing, and Bi's in Bi₂Se₃ by over half."], "values": {"sites": {"Sn": {"isomer_shift_mm_per_s": 2.51, "quadrupole_splitting_mm_per_s": 2.03, "Vzz_1e21_V_per_m2": -24.0, "asymmetry": 0.33, "Vzz_axis": "at 14° to its shortest bond (to Pt)"}}}, "structure": {"cell": {"a": 12.469, "b": 4.005, "c": 9.196, "beta": 124.51}, "sites": [["Pt", "2a", 0, 0, 0], ["Sn", "4i", 0.257, 0, 0.1547], ["Bi", "4i", 0.4508, 0, 0.7642], ["Se", "4i", 0.1704, 0, 0.6041]], "relaxed_in": "r²SCAN+rVV10", "starting_structure": "a calculated one from the Alexandria database"}, "ground_state": {"method": "r²SCAN+rVV10", "program": "dft", "energy_above_hull_meV_per_atom": 112, "magnetic_order": "none"}, "notes_on_the_results": {"notes": ["By Löwdin's projections, Sn's valence shell holds 1.63 s and 2.28 p electrons, of which the p orbital along the axis of Vzz holds 0.96 electrons, and the two across it 0.66 each on average. These counts move charge from anions to cations, so they compare only between sites with like neighbours, and to about 0.03 electron. In our tests such counts followed large changes of a gradient, but not always those of about 10%. In a few test crystals an s electron was worth about +3.6 mm/s of shift, and a p electron −0.4.", "The remaining notes are on the crystal's structure and ground state.", "Spin–orbit coupling takes the ground state's density of states at the Fermi level from 0.42 to 0.56 per eV per atom."]}, "run_times": {"this_property": ["r²SCAN+rVV10 single point with electric field gradients, 2 runs (7 atoms): 16 s (1,080 k-points) and 26 s (2,240 k-points) on 16 vCPUs (AMD EPYC).", "r²SCAN+rVV10 single point (7 atoms, 525 k-points): 14 s on 16 vCPUs (AMD EPYC).", "Together these used 15 vCPU-minutes."]}}